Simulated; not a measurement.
{"formula": "Ba2La2ZnW2O12", "space_group": "R-3", "property": "surface energy and band edges", "of": {"face": "(0 0 0 1)", "termination": "Ba, with 3 O at 0.45 Å beneath it as cut"}, "method": {"name": "r²SCAN on a slab, with HSE06 for the band edges that are marked so", "program": "dft", "known_error": "In our tests on ten faces, ionisation energies were on average 0.4 eV off in HSE06 and 0.8 in r²SCAN, and up to 1.1 and 1.7 too low (MgO), and seven faces' affinities 0.3 and 0.4 eV off on average, and up to 0.9 and 1.2; the surface energy is untested."}, "notes": ["The cut breaks 21.3 Ba–O (2.82 Å) bonds per nm², for the two new faces together.", "The slab is bare and stoichiometric. A learned potential (PET-OMat) chose its cut and starting positions, from which r²SCAN relaxed it, with its middle held. A reconstruction may have been missed.", "The values leave out spin–orbit coupling.", "The remaining notes are on the crystal's structure and ground state.", "In a wide-gap oxide of Ti, V, Nb, Ta, Mo or W, the gap in r²SCAN is typically 0 to 15% below the measured edge of absorption, by our tests."], "values": {"surface_energy_J_per_m2": 0.52, "ionisation_energy_eV": 4.59, "electron_affinity_eV": 0.94, "ionisation_energy_hse06_eV": 5.37, "electron_affinity_hse06_eV": 0.62, "gap_at_face_eV": 3.66, "tensile_surface_stress_averaged_over_directions_N_per_m": -0.1, "outer_atoms_move_out_from_slab_middle_A": {"Ba": -0.22}}, "structure": {"cell": {"a": 5.698, "c": 27.456}, "sites": [["Ba", "6c", 0, 0, 0.1338], ["La", "6c", 0, 0, 0.293], ["Zn", "3a", 0, 0, 0], ["W", "6c", 0, 0, 0.4185], ["O", "18f", 0.0084, 0.4662, 0.1175], ["O", "18f", 0.0283, 0.4476, 0.2949]], "relaxed_in": "r²SCAN", "starting_structure": "a calculated one from the Open Quantum Materials Database", "slab": {"atoms": 57, "thickness_A": 27.5, "surface_cell": {"a": 5.7, "b": 5.7, "gamma": 120.0}}}, "ground_state": {"method": "r²SCAN", "program": "dft", "energy_above_hull_meV_per_atom": 4, "magnetic_order": "none"}, "run_times": {"this_property": ["The learned potential PET-OMat, first guess at the structure, which DFT may not use (19 atoms): 8 s on 4 vCPUs (Intel Xeon).", "The learned potential PET-OMat, screening and relaxations of candidate slabs, 4 runs: from 3.9 min (at most 128 atoms, 1 face) to 24 min (at most 128 atoms, 13 faces) on 16 vCPUs (AMD EPYC), summing to 48 min.", "r²SCAN relaxation in a fixed cell, 6 runs (cell with vacuum): from 13 s (38 atoms, 9 k-points, 5 steps) to 98 s (114 atoms, 6 k-points, 9 steps) on 16 vCPUs (AMD EPYC), summing to 4.5 min.", "r²SCAN single point, 5 runs: from 17 s (38 atoms, 9 k-points, cell with vacuum) to 22 s (38 atoms, 16 k-points, cell with vacuum) on 4 vCPUs (AMD EPYC), summing to 94 s.", "r²SCAN single point, 7 runs (cell with vacuum): from 15 s (76 atoms, 3 k-points) to 71 s (114 atoms, 8 k-points) on 16 vCPUs (AMD EPYC), summing to 4.0 min.", "r²SCAN single point with band energies, 3 runs (cell with vacuum): from 24 s (57 atoms, 16 k-points, bands at 14 k-points) to 2.7 min (114 atoms, 8 k-points, bands at 22 k-points) on 16 vCPUs (AMD EPYC), summing to 4.6 min.", "r²SCAN single point with band energies, 2 runs (19 atoms, bands at 1 k-point): 6 s (25 k-points) and 7 s (32 k-points) on 4 vCPUs (AMD EPYC).", "HSE06 single point with band energies (19 atoms, 25 k-points, bands at 4 k-points): 20 s on 16 vCPUs (AMD EPYC).", "HSE06 single point, 2 runs (cell with vacuum): 5.1 min (38 atoms, 9 k-points) and 71 min (57 atoms, 6 k-points) on 16 vCPUs (AMD EPYC).", "HSE06 single point (76 atoms, 3 k-points, cell with vacuum): 28 min on 32 vCPUs (AMD EPYC).", "Together these used 51 vCPU-hours.", "These runs were for 3 cuts of its faces together."]}}